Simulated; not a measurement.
{"material": "amorphous Ge₂₆Se₆₉Te₅", "nominal_atomic_percent": {"Ge": 26.0, "Se": 69.0, "Te": 5.0}, "how_its_cells_were_made": "A learned potential (a NEP) cooled 6 melts of about 100 atoms (starting temperature 1200 K) at 0.7 K/ps, under 0.3 GPa, and another, PET-MAD, annealed them. VASP, in r²SCAN+rVV10 without spin, then relaxed each glass's atoms and volume at 0 K. The melts were cooled under a load, which was chosen to bring six trial glasses near their measured densities. So fast a quench leaves more disorder than a real glass has, and the composition may really crystallise or unmix.", "cell": "Number 2 of 6. One cell's values scatter about the glass's.", "atoms_in_the_cell": {"Ge": 26, "Se": 69, "Te": 5}, "structure": {"method": "A learned potential's quench, last relaxed in r²SCAN+rVV10 by our DFT code.", "cubic_cell_side_angstrom": 14.63, "positions_angstrom": {"Ge": [[1.4, 14.15, 6.2], [2.23, 2.98, 12.55], [13.98, 9.96, 14.0], [8.79, 11.27, 11.14], [7.53, 14.23, 9.06], [13.25, 13.23, 0.68], [5.82, 3.52, 3.14], [5.49, 11.2, 2.92], [8.77, 9.2, 7.02], [3.7, 13.08, 4.47], [12.35, 5.36, 2.46], [5.88, 5.18, 5.63], [0.4, 9.56, 8.52], [11.59, 3.07, 8.87], [5.14, 8.56, 0.64], [5.08, 0.42, 10.67], [9.8, 7.88, 10.6], [3.31, 5.4, 10.87], [13.55, 1.91, 7.03], [9.98, 4.54, 11.47], [1.08, 6.71, 2.58], [2.57, 7.51, 8.91], [10.42, 2.53, 3.55], [7.59, 2.06, 5.86], [7.57, 10.84, 14.51], [1.71, 1.07, 9.42]], "Se": [[13.14, 12.06, 13.27], [7.73, 11.51, 2.17], [14.22, 0.67, 5.15], [9.5, 12.95, 9.62], [8.73, 8.81, 14.2], [0.68, 2.86, 8.31], [9.43, 3.89, 9.23], [10.26, 5.48, 1.33], [4.49, 9.06, 2.87], [5.34, 3.7, 0.81], [12.59, 11.88, 2.52], [11.45, 6.41, 11.4], [12.58, 4.1, 6.94], [1.12, 4.91, 11.67], [1.62, 12.1, 5.07], [11.21, 2.75, 12.38], [3.92, 1.75, 9.09], [1.06, 13.62, 8.5], [5.3, 10.48, 13.9], [0.19, 10.73, 10.57], [7.34, 7.67, 1.09], [3.3, 6.05, 1.9], [7.29, 5.28, 3.74], [12.95, 3.18, 10.84], [0.74, 14.15, 1.27], [6.84, 2.24, 14.35], [1.26, 0.91, 11.73], [8.31, 12.56, 13.06], [7.45, 8.31, 5.22], [9.45, 3.26, 1.47], [11.06, 10.54, 1.33], [5.54, 13.03, 9.49], [14.18, 5.74, 0.99], [12.69, 3.21, 3.38], [8.12, 14.55, 6.78], [3.64, 7.75, 11.05], [10.35, 0.17, 3.72], [6.42, 3.54, 7.29], [8.05, 5.05, 12.68], [14.43, 8.81, 11.94], [2.22, 2.69, 0.29], [0.2, 7.23, 8.96], [11.79, 0.8, 8.14], [0.16, 1.82, 0.89], [12.32, 8.71, 0.55], [3.47, 0.54, 5.57], [4.04, 12.91, 2.14], [6.57, 1.36, 3.8], [10.12, 7.69, 8.22], [0.78, 5.56, 4.66], [7.24, 1.41, 10.58], [7.01, 10.46, 8.06], [5.76, 7.36, 6.58], [5.54, 11.79, 5.21], [3.49, 7.09, 14.4], [1.27, 10.18, 0.75], [11.85, 0.48, 0.24], [3.45, 5.35, 8.44], [2.65, 9.49, 7.63], [10.12, 10.8, 5.86], [4.11, 0.17, 12.86], [5.97, 0.1, 14.32], [3.97, 4.2, 4.53], [4.48, 3.74, 12.06], [11.69, 6.97, 4.06], [13.83, 10.57, 6.73], [6.95, 9.9, 10.32], [10.65, 9.89, 11.56], [9.61, 3.29, 5.62]], "Te": [[13.86, 7.4, 5.44], [7.38, 7.07, 11.17], [0.44, 9.2, 3.03], [9.75, 14.23, 1.32], [11.65, 11.53, 7.72]]}}, "density": {"method": "The volume that VASP's r²SCAN+rVV10 gave after the learned potential's quench.", "known_error": "It was about 4% under the measured density in 32 chalcogenide glasses and films.", "g_per_cm3": 4.23}, "thermal_conductivity": {"method": "Calculated by the harmonic theory of Allen and Feldman, in r²SCAN+rVV10 without spin, by our plane-wave PAW DFT code. That relaxed the cell's atoms again at its volume, to 0.003 eV/Å, and found its force constants by perturbation theory, at 300 eV and Γ. They were interpolated to 4×4×4 wavevectors, with the long-ranged forces of the Born charges. A mode's diffusivity sums its couplings to the others by the heat flux, and we gave that sum's delta function a Gaussian's standard deviation of 0.38 meV, which is four spacings of the lower half of the modes. The modes have Bose–Einstein statistics, and the structure is frozen at every temperature. Anharmonicity, the long free paths of sound waves, any electrons' heat and a film's interfaces are left out.", "known_error": "It usually reads low, and it failed its check on changes. For about 35 chalcogenide glasses and films at room temperature, it gave a median of about 0.75 of the measured value, and 0.6 to 1.15 for eight in ten. Most bulk selenides read about 0.7, as did Ge₂Sb₂Te₅, the best-measured film, while one laboratory's films and two Te-rich glasses mostly read high. It followed the changes among bulk Ge–Ga–Se glasses, but among like tellurides it did worse than assuming none. Other temperatures are unchecked, and many such glasses soften or crystallise below 600 K.", "at_300_k_w_per_m_k": 0.135, "along_x_y_and_z_at_300_k_w_per_m_k": [0.128, 0.147, 0.131], "by_temperature_w_per_m_k": {"100 K": 0.119, "150 K": 0.128, "200 K": 0.132, "250 K": 0.134, "300 K": 0.135, "400 K": 0.137, "500 K": 0.137, "600 K": 0.138}}, "dielectric_response": {"method": "Perturbation theory in r²SCAN+rVV10 by our DFT code, on one shifted k-point, with the ions' part from the harmonic modes at Γ. One soft mode can dominate that part in a cell.", "known_error": "These weren't checked against measurements, and defect levels in a quenched cell's gap can inflate them. In 99 chalcogenide cells the electronic constant was a median 6% above that of a method in VASP, and the static one 9%.", "electronic_dielectric_constant": 6.29, "static_dielectric_constant": 8.1, "mean_born_charges_e": {"Ge": 2.33, "Se": -0.94, "Te": 0.83}}, "run_times": ["r²SCAN+rVV10 relaxation, perturbation theory with a field and Allen–Feldman sums in our DFT code (100 atoms): 1,110 s on 16 vCPUs (AMD EPYC)."]}